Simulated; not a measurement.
{"formula": "C3H3N3O2", "space_group": "P2_1/c", "property": "orbital make-up of the electronic states", "method": {"name": "r²SCAN+rVV10, with Löwdin's projections of the states", "program": "our DFT code", "known_error": "In our tests on 61 crystals, our DFT code and VASP agreed within 0.05 eV on a centre and 1 point on a share nine times in ten, but another choice of orbitals often changes a share by 10 to 60% of itself, and typically moves a centre by 0.1 eV, or by 0.3 for an early metal's d and 0.7 for a metal's p."}, "notes": ["Our DFT code projects the states on free atoms' orbitals, made orthogonal by Löwdin's method, and our own script averages over energy, so counts and shares are approximate.", "A shell's centre is the mean energy of the middle 80% of its filled states, over all its element's atoms, and its marks are the means around their 10% and 90% points. Its count includes its share of the bonds, so a formally empty shell has one too.", "What a shell has below the lowest energy that is counted, as in the 2s bands of N, O and F, is left out, so its count can be short.", "Energies are from the valence-band top, and states are counted down to −12 eV. A shell may have gaps between its marks, so its centre is a mean and needn't be a level. Weight in a distant band can pull a mark far out, and the centre too.", "The shares of the highest filled and the lowest empty state are means over any states that are degenerate with them. Those within 0.3 eV can differ, since a flatter band nearby can outweigh that state.", "The rest of the states lies in shells that aren't named, such as most elements' outer s, or in no orbital, as between the atoms.", "The remaining notes are on the crystal's structure and ground state.", "In a crystal of molecules, the gap in r²SCAN+rVV10 was typically 35 to 45% narrower than by G₀W₀ in our tests."], "structure": {"cell": {"a": 6.812, "b": 9.838, "c": 6.914, "beta": 116.66}, "sites": [["C", "4e", 0.0452, 0.0974, 0.3015], ["C", "4e", 0.2439, 0.6653, 0.4658], ["C", "4e", 0.253, 0.5252, 0.4773], ["H", "4e", 0.0186, 0.1165, 0.7636], ["H", "4e", 0.2005, 0.0923, 0.4444], ["H", "4e", 0.37, 0.0433, 0.0941], ["O", "4e", 0.3653, 0.6197, 0.0726], ["O", "4e", 0.4345, 0.2115, 0.7386], ["N", "4e", 0.0586, 0.7095, 0.293], ["N", "4e", 0.0679, 0.0155, 0.8049], ["N", "4e", 0.4004, 0.7423, 0.1077]], "relaxed_in": "r²SCAN+rVV10", "starting_structure": "a measured one from the Crystallography Open Database"}, "values": {"filled_shells": {"C 2p": {"electrons_per_atom": 2.5, "centre_eV": -4.86, "lower_mark_eV": -9.3, "upper_mark_eV": -0.4}, "H 1s": {"electrons_per_atom": 0.6, "centre_eV": -6.76, "lower_mark_eV": -9.9, "upper_mark_eV": -4.7}, "O 2p": {"electrons_per_atom": 4.4, "centre_eV": -3.16, "lower_mark_eV": -8.1, "upper_mark_eV": -1.0}, "N 2p": {"electrons_per_atom": 3.0, "centre_eV": -5.27, "lower_mark_eV": -9.4, "upper_mark_eV": -1.6}}, "shares_within_0.3_eV_of_the_valence_band_top_percent": {"C 2p": 76, "O 2p": 14, "N 2p": 9, "the rest": 1}, "shares_within_0.3_eV_of_the_conduction_band_bottom_percent": {"O 2p": 44, "N 2p": 36, "C 2p": 17, "the rest": 3}, "shares_of_the_highest_filled_state_percent": {"C 2p": 76, "O 2p": 13, "N 2p": 10, "the rest": 1}, "shares_of_the_lowest_empty_state_percent": {"O 2p": 45, "N 2p": 38, "C 2p": 13, "the rest": 4}}, "ground_state": {"method": "r²SCAN+rVV10", "program": "our DFT code", "energy_above_hull_meV_per_atom": 448, "magnetic_order": "none"}, "notes_on_the_results": {"notes": ["The remaining notes are on the crystal's structure and ground state.", "Its volume ends 6% smaller than in the measured structure from which it began. The calculation leaves out thermal and zero-point expansion.", "Another structure of this formula, in space group P2_1/c too, made of separate C₃H₃O₂N₃ molecules whose atoms are bonded differently, lies 78 meV per atom below the crystal."]}, "run_times": {"this_property": ["Our DFT code, r²SCAN+rVV10 single point with density of states (44 atoms, 48 k-points, 486-point k-mesh for the density of states): 61 s on 16 vCPUs (AMD EPYC)."]}}